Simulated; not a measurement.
{"formula": "Cs3Re2OCl10", "space_group": "I4/mmm", "property": "magnetocrystalline anisotropy and orbital moments", "method": {"name": "r²SCAN with spin–orbit coupling", "program": "dft", "known_error": "Our tests hardly cover such a crystal, and so don't give its error."}, "notes": ["With 4d and 5d ions we have set three insulators against measurements, whose sizes are uncertain by a factor of two or three. For SrRu₂O₆ and NaOsO₃ r²SCAN gave the measured easy axis, but a smaller size, by up to about five times, or fifteen with canting left out. For (NH₄)₂ReF₆, with rubidium standing in for its ammonium, it gave about twice the size that a powder's susceptibility suggests, and the other sign.", "The finest k-mesh has 64 points, with a smearing of 0.05 eV.", "The anisotropy is for 0 K, and includes the dipolar energy.", "An element's sites are numbered as they come in the structure.", "The remaining notes are on the crystal's structure and ground state.", "Without a U, the gap in r²SCAN+rVV10 of a compound with moments on an open d shell can be several times too narrow.", "The magnetic orders were compared without spin–orbit coupling, which is strong on Re, and can change which is lowest.", "r²SCAN+rVV10 can choose the wrong magnetic order, or give one to a crystal that really has none."], "caution": "Some of these results are doubtful; see the notes after them.", "structure": {"cell": {"a": 7.38, "c": 17.305}, "sites": [["Cs", "2a", 0, 0, 0], ["Cs", "4d", 0, 0.5, 0.25], ["Re", "4e", 0, 0, 0.3938], ["O", "2b", 0, 0, 0.5], ["Cl", "4e", 0, 0, 0.2555], ["Cl", "16m", 0.2257, 0.2257, 0.3891]], "relaxed_in": "r²SCAN+rVV10", "starting_structure": "a measured one from the Crystallography Open Database"}, "values": {"anisotropy_constant_MJ_per_m3": 4.67, "anisotropy_energy_meV_per_magnetic_atom": 6.9, "easy_axis": "c", "hard_axis": "[1 −1 0]", "direction_is_clear_of_the_known_error": null}, "ground_state": {"method": "r²SCAN+rVV10", "program": "dft", "energy_above_hull_meV_per_atom": 45, "magnetic_order": "antiferromagnetic"}, "notes_on_the_results": {"notes": ["In the calculated order, spins are opposed in all of the Re–Re pairs at 3.68 Å. The real crystal's pattern can be another.", "These values may be far off, even in sign, since it is an insulator whose Re has 2 of one spin's d orbitals, and none of the other's, over 80% full.", "The anisotropy is from self-consistent runs with spin–orbit coupling, since second variation fails for it. In r²SCAN, without the coupling, the spin moments within atomic spheres are Re ±1.02 and ±0.55; O ±0.07; Cl2 ±0.05 and 0.00 μB. Without spin–orbit coupling, and on a rough k-mesh, the gap is about 0.4 eV. With the coupling, the narrowest in the self-consistent runs is 0.23 eV.", "The easiest direction comes out as c. Spins along [110] cost 6.87 meV per magnetic atom more, and along [1 −1 0], the hardest, 20.55. The barrier between the first two is K = 4.67 MJ/m³. The order has less symmetry than the crystal, and this is for the domain whose spins are reversed by the shortest step along [111] and kept by that along [1 −1 1].", "No orbital moments are given, since they come from second variation, which fails for this crystal.", "The remaining notes are on the crystal's structure and ground state.", "A distortion to a lower symmetry shifts atoms by up to 0.03 Å, which is averaged out in the structure that is given.", "The ground state's band edges weren't searched for again with spin–orbit coupling, so its gap with that may be too wide."]}, "run_times": {"this_property": ["r²SCAN single point with force-theorem magnetic anisotropy, stopped by an error (32 atoms, 3×3×3 k-mesh, spin-polarised): 5.2 min on 16 vCPUs (AMD EPYC).", "r²SCAN single point (32 atoms, 3×3×3 k-mesh, spin-polarised): 85 s on 16 vCPUs (AMD EPYC).", "pymatgen, Ewald sums of magnetic dipoles: 1 s on 4 vCPUs (Intel Xeon).", "r²SCAN+SOC single point, 6 runs (32 atoms): from 4.7 min (3×3×3 k-mesh) to 13 min (64 k-points) on 16 vCPUs (AMD EPYC), summing to 51 min.", "Together these used 15 vCPU-hours."]}}